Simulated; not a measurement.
{"formula": "Na3As", "space_group": "P6_3/mmc", "property": "point defect", "of": {"defect": "Ge on As's site"}, "method": {"name": "r²SCAN supercell at one k-point, searched from several starting structures in PBEsol, corrected for its size, and set against HSE06's band edges", "program": "VASP 6.6.1, with our DFT code for the band edges and the permittivity, and pydefect 0.10.1 for the correction", "known_error": "Twenty-four acceptors' levels were 0.26 eV from measured ones on average, and mostly too deep; formation energies were 0.5 eV off for Schottky and Frenkel pairs, nearly all in halides, and a like calculation of neutral oxygen vacancies was 0.8 eV off."}, "notes": ["Charges from +3 to −1 were calculated, in a supercell of 48 atoms whose images lie 10.1 Å apart. There, at one mean-value k-point, away from Γ, VASP relaxed 15 defect structures with PBEsol, and then, with r²SCAN, the best at each charge that the defect held. A relaxation stops, often at its first step in the second functional, once it is predicted to gain under 4 meV more in the first or 8 meV in the second, and that gain is counted. One that runs out of steps may have up to 50 meV left. The size correction (after Kumagai and Oba) uses a static permittivity of 12.2 to 13.4 by axis.", "Each charge's spin was chosen at a k-point that splits degenerate levels, and in PBEsol unless another came close there, so a higher one may be the true one. Only the nearest neighbours are listed, so longer bonds may be left out."], "caution": "Some of these results are doubtful; see the notes after them.", "values": {"stable_charges": null, "transition_levels": null, "formation_energy_with_fermi_level_at_valence_band_top_eV": null, "formation_energy_with_fermi_level_in_mid_gap_eV": null}, "structure": {"cell": {"a": 5.04, "c": 8.976}, "sites": [["Na", "2b", 0, 0, 0.25], ["Na", "4f", "1/3", "2/3", 0.5808], ["As", "2c", "1/3", "2/3", 0.25]], "relaxed_in": "r²SCAN", "starting_structure": "a calculated one from the Materials Project"}, "ground_state": {"method": "r²SCAN", "program": "our DFT code", "energy_above_hull_meV_per_atom": 0, "magnetic_order": "none"}, "notes_on_the_results": {"notes": ["The band edges are HSE06's, by our DFT code, 0.7 eV apart. Aligned by the mean electrostatic potential, HSE06's valence-band top lies 0.23 eV below r²SCAN's, and its conduction-band bottom 0.18 eV below r²SCAN's, whose gap is 0.69 eV with the supercell's settings. Unless it is said below, a deep level stays put while those edges move, so its depth changes by that edge's shift.", "The defect's levels aren't settled, since at a charge of +3 the whole cell rearranged. Started from the same rearrangement, the perfect supercell gains nothing that matters in PBEsol, so the rearrangement is the defect's own, and reaches too far for this cell.", "The study goes on without counting those runs of the defect, so none of the numbers below is settled. As the Fermi level rises through the gap, the defect's charge goes from +1 to 0. (+1/0) lies 0.35 eV above the valence-band top and 0.39 eV below the conduction-band bottom.", "At a charge of 0, with one unpaired electron and 61% of the atoms' spin on one Ge, it has 11 Na at 2.95 to 3.34 Å, where As had 11 Na at 2.91 to 3.28 Å. At a charge of +1, with two unpaired electrons and 63% of the atoms' spin on one Ge, it has 11 Na at 3.00 to 3.43 Å, where As had 11 Na at 2.91 to 3.28 Å.", "Formation energy, not settled: 0.47 eV with the Fermi level in mid-gap (0.13 eV at the valence-band top and 0.47 eV at the conduction-band bottom), under the conditions of growth that favour the defect most, with chemical potentials, counted from the elements at 0 K, of −0.43 eV for Ge and −2.21 eV for As, in equilibrium with elemental Na and solid Na₁₁Ge₆ (structure by analogy).", "At a charge of +3 at least one starting structure didn't settle, or rearranged the whole cell, and is left out.", "These further numbers aren't settled. Another state at a charge of +3 isn't counted, since the whole cell rearranged. If it is counted, then by r²SCAN's own states, at +3, +1, 0 and −1, the uncounted state at a charge of +3 misses being stable by 0.50 eV.", "The remaining notes are on the crystal's structure and ground state.", "At its size, the gap in r²SCAN is typically 20 to 40% too narrow, by our tests, and can be under half the real one."]}, "run_times": {"this_property": ["Our DFT code, r²SCAN single point (8 atoms, 75 k-points): 5 s on 4 vCPUs (Intel Xeon).", "Our DFT code, HSE06 single point with band energies (8 atoms, 81 k-points, bands at 1 k-point): 29 s on 16 vCPUs (Intel Xeon).", "Our DFT code, r²SCAN single point with band energies (8 atoms, 144 k-points, bands at 4 k-points): 8 s on 4 vCPUs (Intel Xeon).", "Our DFT code, r²SCAN DFPT Γ-point phonons, permittivity and Born charges with their ground state (8 atoms, 320 k-points, further k-points of its own for the field's response): 54 s on 16 vCPUs (Intel Xeon).", "pydefect, finite-size charge corrections, 17 runs: 2 to 3 s each on 4 vCPUs (AMD EPYC), summing to 41 s.", "Its runs, timed or not, include those on the perfect crystal, and any on an element, but not those behind its hull of competing phases."]}}